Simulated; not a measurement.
{"formula": "Zr2Rh", "space_group": "I4/mcm", "property": "surface energy and work function", "of": {"face": "(2 1 1)", "termination": "Rh, with Zr at 0.21 Å beneath it as cut"}, "method": {"name": "r²SCAN on a slab", "program": "dft", "known_error": "In our r²SCAN tests, work functions were 0.2 eV too low on average and up to 0.7 (37 faces of 16 crystals), and five elements' mean surface energies within 21% of measurement; compounds' are untested."}, "notes": ["The surface stress is rough: in our test on one face of a metal, it went from 0.8 to 1.9 N/m with the mesh and the thickness.", "The cut breaks 28.1 Zr–Zr (3.07 to 3.57 Å), 17.3 Zr–Rh (2.80 Å) and 2.2 Rh–Rh (2.83 Å) bonds per nm², for the two new faces together.", "The slab is bare and stoichiometric. A learned potential (PET-OMat) chose its cut and starting positions, from which r²SCAN relaxed it. A reconstruction may have been missed, and no other thickness was tried.", "The remaining notes are on the crystal's structure and ground state.", "A real form can lie above another if it is made at high pressure or temperature. DFT can also misrank two forms, as r²SCAN puts rutile above anatase, and hcp Co above bcc."], "values": {"surface_energy_J_per_m2": 1.72, "work_function_eV": 3.93, "tensile_surface_stress_averaged_over_directions_N_per_m": 1.6, "outer_atoms_move_out_from_slab_middle_A": {"Rh": -0.12}}, "structure": {"cell": {"a": 6.487, "c": 5.669}, "sites": [["Zr", "8h", 0.1675, 0.6675, 0], ["Rh", "4a", 0, 0, 0.25]], "relaxed_in": "r²SCAN", "starting_structure": "a calculated one from the Materials Project", "slab": {"atoms": 30, "thickness_A": 12.9, "surface_cell": {"a": 5.39, "b": 8.61, "gamma": 96.1}}}, "ground_state": {"method": "r²SCAN", "program": "dft", "energy_above_hull_meV_per_atom": 7, "magnetic_order": "none"}, "notes_on_the_results": {"notes": ["The remaining notes are on the crystal's structure and ground state.", "The crystal lies 7 meV per atom above another structure of this formula, one built by analogy with a form of Ti₂Rh, in space group I4/mmm."]}, "run_times": {"this_property": ["The learned potential PET-OMat, first guess at the structure, which DFT may not use (6 atoms): 8 s on 4 vCPUs (AMD EPYC).", "The learned potential PET-OMat, screening and relaxations of candidate slabs, 3 runs (at most 112 atoms): from 25 s (1 face) to 3.0 min (13 faces) on 16 vCPUs, summing to 4.0 min.", "r²SCAN relaxation in a fixed cell, 4 runs (cell with vacuum): from 27 s (18 atoms, 49 k-points, 6 steps) to 73 s (30 atoms, 35 k-points, 7 steps) on 16 vCPUs (AMD EPYC), summing to 3.8 min.", "r²SCAN single point, 5 runs: from 20 s (18 atoms, 121 k-points, cell with vacuum) to 81 s (36 atoms, 66 k-points, cell with vacuum) on 16 vCPUs (AMD EPYC), summing to 4.6 min.", "r²SCAN single point, 3 runs (6 atoms): from 46 s (1,815 k-points) to 70 s (2,002 k-points) on 4 vCPUs (AMD EPYC), summing to 2.8 min.", "Together these used 3.5 vCPU-hours.", "These runs were for 4 cuts of its faces together."]}}